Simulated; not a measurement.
{"formula": "BaGaSbS4", "space_group": "P2_1/m", "property": "effective masses", "method": {"name": "r²SCAN+rVV10 without spin–orbit coupling or phonons, as the bare bands' conductivity masses, averaged over each edge's carriers at 300 K", "program": "The DFT code and BoltzTraP2 26.3.1", "known_error": "In our tests against HSE06 with spin–orbit coupling, r²SCAN's mean masses were 8% off for the electrons of 12 semiconductors and 13% off for the holes of nine, which were mostly too light."}, "notes": ["A carrier's mass is the harmonic mean over directions.", "The distance to the next band is the least at one k-point, among the states within 0.1 eV of the edge.", "Spin–orbit coupling on its heavy atoms can change the masses markedly.", "Coordinates of k are in the reciprocal axes of the conventional cell.", "The remaining notes are on the crystal's structure and ground state.", "The gap in r²SCAN+rVV10 is typically 20 to 30% too narrow, by our tests."], "structure": {"cell": {"a": 7.023, "b": 6.743, "c": 8.337, "beta": 107.85}, "sites": [["Ba", "2e", 0.2403, 0.25, 0.4664], ["Ga", "2e", 0.7606, 0.25, 0.816], ["Sb", "2e", 0.275, 0.25, 0.0073], ["S", "2e", 0.884, 0.25, 0.603], ["S", "2e", 0.9622, 0.25, 0.0889], ["S", "4f", 0.46, 0.0084, 0.222]], "relaxed_in": "r²SCAN+rVV10", "starting_structure": "a calculated one from the Alexandria database"}, "values": {"electron_mass_mₑ": 1.2, "electron_masses_by_direction_mₑ": {"along b": 0.71, "at 2° from [101]": 1.0, "at 9° from [10−1]": 6.5}, "electron_density_of_states_mass_mₑ": 4.2, "effective_density_of_conduction_states_at_300_K_per_cm3": 2.1e+20, "conduction_bottom_at": "near k = (0.23, 0.3, 0.27)", "distance_to_the_next_conduction_band_eV": 0.15, "hole_mass_mₑ": 1.5, "hole_masses_by_direction_mₑ": {"along b": 0.74, "at 3° from [101]": 1.8, "at 13° from [10−1]": 7.1}, "hole_density_of_states_mass_mₑ": 2.3, "effective_density_of_valence_states_at_300_K_per_cm3": 9e+19, "valence_top_at": "Γ", "distance_to_the_next_valence_band_eV": 0.02}, "ground_state": {"method": "r²SCAN+rVV10", "program": "dft", "energy_above_hull_meV_per_atom": 82, "magnetic_order": "none"}, "run_times": {"this_property": ["r²SCAN+rVV10 single point with band energies, 6 runs (14 atoms, 24 k-points): from 10 s (bands at 48 k-points) to 25 s (bands at 320 k-points) on 16 vCPUs (AMD EPYC), summing to 1.8 min.", "r²SCAN+rVV10 single point with band energies (14 atoms, 24 k-points, bands at 1 k-point): 11 s on 4 vCPUs (AMD EPYC).", "BoltzTraP2, band interpolation and Boltzmann transport (14 atoms, 7 bands, 803 irreducible k-points): 42 s on 4 vCPUs (AMD EPYC).", "Together these used 32 vCPU-minutes."]}}